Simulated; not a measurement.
{"formula": "KAu(IO3)4", "space_group": "P1", "property": "Bader charges", "method": {"name": "r²SCAN, with Bader's analysis of the density", "program": "our DFT code", "known_error": "In our tests on over 100 crystals, our DFT code's and VASP's mean charges of an element differed by 0.01 e in the median, and by about 0.3 e at most, in perchlorates, where our DFT code's match a calculation with all the electrons."}, "notes": ["Sites are numbered by element in the order of the structure's list, and are given only where an element's atoms differ by 0.05 e or more.", "A Bader charge is not an oxidation state: in a salt it's usually smaller, and in an alloy it also counts how the atoms share the space.", "Our own script averages the atoms' charges, and gives any maximum of the density on a bond between two like atoms of a non-metal or metalloid to those atoms.", "The values leave out spin–orbit coupling.", "The remaining notes are on the crystal's structure and ground state.", "In our tests on compounds of Rh, Ir, Pd, Pt or Au with oxygen or a halogen, the gap in r²SCAN was typically 30 to 50% narrower than HSE06's, which may itself be too wide."], "structure": {"cell": {"a": 5.745, "b": 7.258, "c": 8.151, "alpha": 105.17, "beta": 93.59, "gamma": 112.18}, "sites": [["K", "1a", 0.0011, 0.0013, 0.0015], ["Au", "1a", 0.223, 0.9982, 0.4874], ["I", "1a", 0.3102, 0.6874, 0.699], ["I", "1a", 0.3171, 0.6434, 0.1785], ["I", "1a", 0.6206, 0.3458, 0.8588], ["I", "1a", 0.6921, 0.3085, 0.3505], ["O", "1a", 0.0327, 0.4028, 0.1152], ["O", "1a", 0.075, 0.7651, 0.5874], ["O", "1a", 0.1213, 0.8012, 0.2496], ["O", "1a", 0.1604, 0.6825, 0.8866], ["O", "1a", 0.2918, 0.2016, 0.7205], ["O", "1a", 0.3491, 0.231, 0.3839], ["O", "1a", 0.4494, 0.6528, 0.388], ["O", "1a", 0.4902, 0.3293, 0.0536], ["O", "1a", 0.5697, 0.9425, 0.7758], ["O", "1a", 0.6293, 0.5988, 0.8675], ["O", "1a", 0.6758, 0.0567, 0.2336], ["O", "1a", 0.8312, 0.3303, 0.564]], "relaxed_in": "r²SCAN", "starting_structure": "a calculated one from the Materials Project"}, "values": {"mean_charges_e": {"K": 0.9, "Au": 1.29, "I": 2.68, "O": -1.08}, "charges_of_unlike_sites_e": {"O1": -1.12, "O2": -0.99, "O3": -1.0, "O4": -1.13, "O5": -1.0, "O6": -0.99, "O7": -1.11, "O8": -1.13, "O9": -1.11, "O10": -1.12, "O11": -1.1, "O12": -1.11}, "mean_basin_volumes_Å3": {"K": 19.4, "Au": 19.2, "I": 16.8, "O": 16.0}}, "ground_state": {"method": "r²SCAN", "program": "our DFT code", "energy_above_hull_meV_per_atom": 0, "magnetic_order": "none"}, "run_times": {"this_property": ["Our DFT code, r²SCAN single point with Bader charges (18 atoms, 140 k-points): 26 s on 16 vCPUs (AMD EPYC)."]}}